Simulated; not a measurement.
{"formula": "RuCuZnAl", "space_group": "Pmmm", "property": "optical response and colour of a metal", "method": {"name": "r²SCAN", "program": "dft", "known_error": "In our tests on 21 metals, its reflectance near 633 nm missed the measured one by 4 percentage points in the median, but by 19 to 28 in copper, TiN and AuAl₂, and in an earlier test by 38 in VN."}, "notes": ["The spectrum is that of independent particles, without local fields or spin–orbit coupling. The free electrons' damping isn't calculated, but taken as 0.1 eV. The transitions between bands are smeared by 0.1 eV, and their lifetimes, which would smooth peaks and dips, are left out.", "A reflectance is a flat surface's at normal incidence, and the colour is that of its mirror reflection in daylight. They and ε are means over polarisations. The film is free-standing and has that mean ε, and the sunlight is AM1.5G. The sphere is far smaller than the wavelength, and a value for a range is a mean over photon energy.", "r²SCAN puts the filled d bands of Cu too high, so any transitions from them begin too low, in a true metal by some tenths of an eV.", "The lowest plasmon is taken as the first energy at which ε₁ rises through zero with an ε₂ under 2, or under 5 if that zero is sharp. The strongest peak of energy loss can lie far higher. Over 8 eV ε₁ often grazes zero, so the plasmon can be many eV wide, and another zero could have counted. Its energy hasn't been tested against measurement."], "values": {"unscreened_plasma_energy_of_free_electrons_eV": 5.48, "least_unscreened_plasma_energy_over_polarisations_eV": 4.81, "polarisation_of_plasmon_and_onset": "along b", "lowest_plasmon_eV": 18.89, "interband_onset_eV": null, "reflectance_percent": {"450 nm": 40, "550 nm": 45, "633 nm": 51, "650 nm": 52}, "permittivity_at_633_nm": {"ε1": -1.4, "ε2": 11}, "interband_ε2": {"0.5 eV": 23, "0.75 eV": 23, "1 eV": 23, "1.25 eV": 23, "1.5 eV": 16, "2 eV": 11, "3 eV": 12, "5 eV": 7.3}, "plasmonic_quality_−ε1/ε2_at_633_nm": 0.13, "colour_CIELAB": {"L*": 73, "a*": 4, "b*": 7, "C*": 7}, "sunlight_absorbed_by_an_opaque_piece_percent": 44, "daylight_through_a_10_nm_film_percent": 40, "width_of_hyperbolic_range_eV": 0.0, "absorption_of_a_small_sphere_in_water_um2_per_um3": {"400 to 700 nm": 19, "700 to 1350 nm": 6.8}, "mean_interband_ε2_from_800_to_2500_nm": 22}, "structure": {"cell": {"a": 3.124, "b": 4.004, "c": 4.14}, "sites": [["Ru", "1a", 0, 0, 0], ["Cu", "1g", 0, 0.5, 0.5], ["Zn", "1d", 0.5, 0, 0.5], ["Al", "1f", 0.5, 0.5, 0]], "relaxed_in": "r²SCAN", "starting_structure": "a calculated one from the Alexandria database"}, "ground_state": {"method": "r²SCAN", "program": "dft", "energy_above_hull_meV_per_atom": 58, "magnetic_order": "none"}, "notes_on_the_results": {"notes": ["The free electrons' plasma energy is 5.48 eV (4.8 along a, 6.3 along b and 5.2 along c). The plasmon is given for light polarised along b, where the crystal conducts best. That polarisation's ε₁ first rises through zero at 3.15 eV, but with an ε₂ of 8.2 that is too damped to count as a plasmon. The lowest zero that is sharp, or has little loss, is the plasmon at 18.89 eV.", "Up to 8 eV, the mean ε₂ of the transitions between bands has local peaks of 24 at 0.6 eV, 14 at 3.2 eV and 9.7 at 6.2 eV. For light polarised along b, the ε₂ of the transitions between bands is already over 1 at 0.3 eV, the lowest energy that is looked at, so no onset is given. A clear window, in which it stays under 1 just above the plasmon, is looked for only where the plasmon lies under 5 eV.", "At 633 nm, by axis, ε is 8.9 + 11i along a, −9.8 + 13i along b and −3.4 + 9.6i along c. Depending on the polarisation, it reflects 37% along a, 65% along b and 50% along c, a contrast of 28 points.", "The absorption of a small sphere of it in water has no strong, clear peak between 0.5 and 5 eV, but rises to 46 μm² per μm³ by 5 eV. The sphere's plasmon needs ε₁ near −3.5 and a small ε₂.", "From 1.31 eV to 3.15 eV, ε₁ is negative for one polarisation and positive for another, and that is the widest of several such stretches. But to count as hyperbolic it has to be larger in size than ε₂ in both, and no such range is 0.05 eV wide. Within that stretch it comes nearest at 1.90 eV, where ε is 8.1 + 10i along a, −11 + 14i along b and −4.2 + 9.9i along c."]}, "run_times": {"this_property": ["r²SCAN single point with independent-particle optics (4 atoms, 1,120 k-points, 560-point k-mesh for the optics, 49 bands, k·p interpolation between the k-points): 30 s on 4 vCPUs (AMD EPYC)."]}}